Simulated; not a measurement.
{"formula": "Ho2Mo2C3", "space_group": "C2/m", "property": "Bader charges", "method": {"name": "r²SCAN, with Bader's analysis of the density", "program": "our DFT code", "known_error": "In our tests on ten compounds of lanthanides with 4f in the core, our DFT code's charge on the lanthanide was 0.03 to 0.08 e higher than VASP's, and no other element's differed by more."}, "notes": ["A Bader charge is not an oxidation state: in a salt it's usually smaller, and in an alloy it also counts how the atoms share the space.", "Our own script averages the atoms' charges, and gives any maximum of the density on a bond between two like atoms of a non-metal or metalloid to those atoms.", "Electrons between the atoms, as in an electride, count as an atom's unless the density has a maximum there.", "The remaining notes are on the crystal's structure and ground state.", "Ho is calculated as trivalent, with its 4f electrons held in the core, so their moment and levels are left out. Its PAW file is pslibrary's, regenerated with an added f projector that was set by agreement with VASP."], "values": {"mean_charges_e": {"Ho": 1.64, "Mo": 0.91, "C": -1.7}, "mean_basin_volumes_Å3": {"Ho": 15.3, "Mo": 16.1, "C": 13.2}}, "structure": {"cell": {"a": 11.26, "b": 3.376, "c": 5.662, "beta": 107.89}, "sites": [["Ho", "4i", 0.3862, 0, 0.6799], ["Mo", "4i", 0.1499, 0, 0.8743], ["C", "2a", 0, 0, 0], ["C", "4i", 0.2719, 0, 0.2426]], "relaxed_in": "r²SCAN", "starting_structure": "a calculated one from the Materials Project"}, "ground_state": {"method": "r²SCAN", "program": "our DFT code", "energy_above_hull_meV_per_atom": 31, "magnetic_order_without_4f_moments": "none"}, "notes_on_the_results": {"notes": ["The remaining notes are on the crystal's structure and ground state.", "The crystal lies 31 meV per atom above another structure of this formula, a measured one (COD 1521828) in space group C2/m too but with its atoms arranged differently."]}, "run_times": {"this_property": ["Our DFT code, r²SCAN single point with Bader charges (7 atoms, 972 k-points): 17 s on 16 vCPUs (AMD EPYC)."]}}